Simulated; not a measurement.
{"formula": "La6Al2C", "space_group": "Fm-3m", "property": "electric field gradients and quadrupole couplings", "method": {"name": "r²SCAN", "program": "dft", "known_error": "In our tests on 74 crystals, none a known magnet or with a U, 83 quadrupole couplings lay typically 10% from the measured ones, but small ones can be far off, and in four salts with nearly degenerate d orbitals Fe's Mössbauer splittings were mostly 1.6 to 3 times too large."}, "notes": ["The gradients are for atoms at rest. Vzz is the tensor's principal value of largest size. A coupling is the size of eQVzz/h, for the isotope's tabulated quadrupole moment Q (Stone, IAEA, INDC(NDS)-0833, 2021).", "The gradients are those of the magnetic state, whose order, uneven filling of the orbitals or slight distortion can give a site a gradient or an asymmetry that the structure's symmetry forbids. Where it makes a site's atoms differ, the largest is given. An NQR line leaves out the hyperfine field of that order, which would split it."], "caution": "Some of these results are doubtful; see the notes after them.", "values": {"sites": {"La": {"Vzz_1e21_V_per_m2": -0.66, "asymmetry": 0.07, "Vzz_axis": "along ⟨100⟩ (towards a neighbouring C)", "isotope": "139La", "quadrupole_coupling_size_MHz": 3.3, "highest_NQR_line_MHz": 0.706}, "Al": {"Vzz_1e21_V_per_m2": -0.01}, "C": {"Vzz_1e21_V_per_m2": -0.02}}}, "structure": {"cell": {"a": 10.198}, "sites": [["La", "24e", 0.2458, 0, 0], ["Al", "8c", 0.25, 0.25, 0.25], ["C", "4a", 0, 0, 0]], "relaxed_in": "r²SCAN", "starting_structure": "a calculated one from the Alexandria database"}, "ground_state": {"method": "r²SCAN", "program": "dft", "energy_above_hull_meV_per_atom": null, "magnetic_order": "antiferromagnetic"}, "notes_on_the_results": {"notes": ["At La, a coarser mesh of k-points changes the gradient by 9%.", "Among the atoms of La, Vzz lies along 3 different directions.", "At Al and C, a coarser mesh of k-points may change the gradient by up to a quarter, or by 0.04 × 10²¹ V/m² where it is small.", "At Al the asymmetry comes out as 0.00, and 27Al's coupling and highest NQR line as 0.026 and 0.008 MHz. Only Vzz is given as a value, and it shows only that the gradient is near zero, since in a metal so small a one may be mostly the k-mesh's noise.", "At C the asymmetry comes out as 0.00. Only Vzz is given as a value, and it shows only that the gradient is near zero, since in a metal so small a one may be mostly the k-mesh's noise.", "The remaining notes are on the crystal's structure and ground state.", "Each spin is spread over several atoms or lies between them. The spin density's absolute value adds up to 1.03 μB per formula unit, and the moments within atomic spheres, without their signs, to 0.24. The state that counts as parallel spins has a net moment of 1.20 μB per formula unit. DFT often gives a metal weak moments that the real one lacks, so this one's may not be real."]}, "run_times": {"this_property": ["r²SCAN single point with electric field gradients, 2 runs (18 atoms, spin-polarised): 1.8 min (196 k-points) and 2.2 min (392 k-points) on 4 vCPUs (Intel Xeon)."]}}